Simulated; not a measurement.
{"formula": "CrSiTe3", "space_group": "R-3", "property": "effective masses", "method": {"name": "r²SCAN+rVV10 without spin–orbit coupling or phonons, as the bare bands' conductivity masses, averaged over each edge's carriers at 300 K", "program": "The DFT code and BoltzTraP2 26.3.1", "known_error": "We have no test on magnets, whose masses depend strongly on the functional."}, "notes": ["A carrier's mass is the harmonic mean over directions.", "The distance to the next band is the least at one k-point, among the states within 0.1 eV of the edge.", "A density-of-states mass is that of one band with both spins which would hold as many carriers.", "Spin–orbit coupling on its heavy atoms can change the masses markedly.", "Spin–orbit coupling splits a degenerate valence top, and can make the holes' density-of-states mass lighter.", "The moments are held in their order, which a real crystal may have lost at 300 K. Another order, even of nearly the same energy, can halve or double a heavy mass.", "Coordinates of k are in the reciprocal axes of the conventional cell.", "The remaining notes are on the crystal's structure and ground state.", "Without a U, the gap in r²SCAN+rVV10 of a compound with moments on an open d shell can be several times too narrow.", "With spin–orbit coupling a gap in r²SCAN+rVV10 is usually too narrow, so it needn't be nearer the real one than the gap without.", "r²SCAN+rVV10 can choose the wrong magnetic order, or give one to a crystal that really has none."], "structure": {"cell": {"a": 6.81, "c": 20.848}, "sites": [["Cr", "6c", 0, 0, 0.166], ["Si", "6c", 0, 0, 0.4455], ["Te", "18f", 0.0023, 0.3612, 0.4174]], "relaxed_in": "r²SCAN+rVV10", "starting_structure": "a calculated one from the Materials Project"}, "values": {"electron_mass_mₑ": 0.46, "electron_masses_by_direction_mₑ": {"in the ab plane": 0.38, "along c": 0.82}, "electron_density_of_states_mass_mₑ": 1.1, "effective_density_of_conduction_states_at_300_K_per_cm3": 2.7e+19, "conduction_bottom_at": "near k = (0.17, 0.23, 1.32)", "distance_to_the_next_conduction_band_of_its_spin_eV": 0.44, "distance_to_the_conduction_bottom_of_the_other_spin_eV": 0.35, "hole_mass_mₑ": 0.6, "hole_masses_by_direction_mₑ": {"in the ab plane": 0.4, "along c": 12}, "hole_density_of_states_mass_mₑ": 1.6, "effective_density_of_valence_states_at_300_K_per_cm3": 5e+19, "valence_top_at": "Γ", "distance_to_the_next_valence_band_of_its_spin_eV": 0.0, "distance_to_the_valence_top_of_the_other_spin_eV": 0.11}, "ground_state": {"method": "r²SCAN+rVV10", "program": "dft", "energy_above_hull_meV_per_atom": 0, "magnetic_order": "ferromagnetic"}, "notes_on_the_results": {"notes": ["Two bands of one spin meet at the valence top."]}, "run_times": {"this_property": ["r²SCAN+rVV10 single point with band energies, 7 runs (10 atoms, 196 k-points, spin-polarised): from 16 s (bands at 2 k-points) to 49 s (bands at 271 k-points) on 16 vCPUs (AMD EPYC), summing to 4.2 min.", "BoltzTraP2, band interpolation and Boltzmann transport (10 atoms, 9 bands, 775 irreducible k-points): 25 s on 4 vCPUs (Intel Xeon).", "Together these used 69 vCPU-minutes."]}}